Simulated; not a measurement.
{"title": "A matched pair for the selective deposition of Mo: Mo(CO)₆, with CF₃COOH as the inhibitor, on Mo(110) and on Si₃N₄", "precursor": "Mo(CO)₆ [hexacarbonylmolybdenum]", "inhibitor": "CF₃COOH [trifluoroacetic acid]", "co-reactant": "H₂ [hydrogen]", "series": ["Selective deposition: Mo(CO)₆ [hexacarbonylmolybdenum], after each inhibitor, on two surfaces. The first is bare Mo(110), and the second is amorphous Si₃N₄ with 4.3 NH₂ and 4.3 NH per nm²"], "method": "Plane-wave PAW DFT, on periodic slabs. Learned potentials quenched any glass and proposed the poses and paths, and r²SCAN+rVV10 refined the lowest, so it gives the structures, bond lengths and charges. The other functionals' energies are single points on those structures, with hybrids only where the slab has a gap. A lower pose or path may exist, and only a few sorts of first reaction were searched. On a layer those were up to three sorts at what is left of the surface, and one attack on the inhibitor.", "known_errors": "Such calculations failed our test of whether they predict a measured selectivity. A kinetic rule, which we fixed beforehand, turned their energies into a call of growth on one surface, on the other, or with no selectivity. It was right for 22 of 50 published cases (44%), where always saying “no selectivity” is right for 25. Of the 25 selective cases it got 6 and had 3 backwards, and it called 9 of the other 25 selective. Where all the functionals agreed it was right for 19 of 38. On 24 further cases it got 11, as does that same guess. This tests the slabs, the energies and that rule together, and says nothing of any one energy's accuracy. The simpler comparisons of rates that are given here weren't tested themselves, and neither they nor the methods' agreement should be read as a forecast of whether or where a film grows. Each surface is one small, ideal patch, which is taken to stay as it is. A rate is that of the most reactive site that was found, however scarce, so a face with few such sites can seem as reactive as one with many. Steps, grain boundaries, dirt, later reactions, the precursor's decomposition in the gas and the growth of nuclei are left out, so a ratio of first steps' rates isn't a film's selectivity. This method's transition states missed our check against measurements: r²SCAN+rVV10 put 18 of 19, mostly of small molecules on silicon and metals, lower against the gas than experiments do, and was off by 0.38 eV on average (76% of their mean size, or 3.7 decades in a rate at 250 °C), and rev-vdW-DF2 by 0.30 eV (59%). A second check judged r²SCAN+rVV10's mean errors by pass marks that we fixed beforehand. Its measurements are mostly of small molecules, and its desorptions mostly of weakly bound ones, near 200 K. The 55 free-energy barriers to desorption from metals were 22% off, mostly too high, which passes, but is no better than guessing one value for all (rev-vdW-DF2 was 30% off, mostly too low, and misses). Without Au and Ag r²SCAN+rVV10's error is 32%, which would miss. The 31 on bare oxides and graphite were 18% off, which passes (rev-vdW-DF2 was 29% off, and misses). The 20 prefactors of desorption were 1.5 decades off, mostly too high, which only just passes, but is no better than guessing one value for all. The 16 free-energy barriers to a first reaction on metals were 26% off, mostly too low, which misses (rev-vdW-DF2 was 26% off, mostly too low, and misses). The 14 free-energy barriers to a layer's decomposition on metals were 51% off, mostly too high, which misses, and is no better than guessing one value for all (rev-vdW-DF2 was 50% off, and misses). The worst was four times too high, in a perfect layer that left its fragments no free site, and 3 more layers gave no value. The 10 chances that a precursor reacts at a collision were 4.2 decades off, too high in 8, which misses, and is no better than guessing one value for all (rev-vdW-DF2 was 4.0 decades off, too high in 8, and misses). About half of those references are our estimates from the dose that saturates a face, whereas the calculation is for its best site. The 12 chances that H₂ or CH₄ reacts at a collision with a metal were 1.6 decades off, too high in 12, which passes (rev-vdW-DF2 was 1.0 decades off, too high in 10, and passes). The 43 full layers' densities were 27% off, which misses. On metals the outcome was right for 42 of 43 molecules that react on heating, and 18 of 27 that leave whole, which misses. Another 5 of its slowest cases hadn't ended. No rate was checked for a precursor of Mo, Ru or Hf, on a native oxide, or for any precursor on a layer. The Si₃N₄ slab isn't in its lowest form. The values here count from the slab as it was prepared, unless they say otherwise.", "definitions": "Energies are electronic ones, in eV, with no zero-point term. A binding energy, a top and a reaction energy count from the surface and the molecule apart, and are negative where they lie lower. A reaction's top is its highest saddle, or what stands in for one, and its products may lie higher still. Its barrier is that top above the whole molecule's bound state, as it's given. No barrier was searched between that state and the gas or a path's start, so the desorption barrier is taken as the binding's size. A reaction's values are those of the site where its path was followed, and its product may lie lower at another. A table of the fastest reaction's rates takes each method's own fastest at each temperature. But on a layer each reaction's way in from the gas was followed too, and gives the top where it's the harder step. A layer's loss counts from the intact layer, with any co-reactant apart. It's that of one of the better-held molecules, so a weaker one may go sooner, and the last ones later. A method that has no value for it is given r²SCAN+rVV10's in the fates. Those and the uptakes are a freshly dosed layer's, before any co-reactant. A star marks what is bound to the surface, and ·H a molecule or ligand that has taken up a hydrogen.", "rates": {"about": "Rates are by transition-state theory, from each named method's energies on r²SCAN+rVV10's structures, with a value for each temperature. The spread is the range of the methods' logarithms. rev-vdW-DF2 and optB88-vdW are close kin, so their agreement shows little. Gases are ideal, with their translation, rigid rotation, symmetry number and spin. Calculated vibrations are r²SCAN+rVV10's harmonic ones, of the whole molecule and of the surface's light atoms that it engages. A small imaginary one counts as real, and any under 50 cm⁻¹ is raised to that. Estimated vibrations come from a rule of ours, which turns a gas's rigid motions into soft vibrations and is fitted to calculated ones, so their prefactors are only typical ones. On 919 calculated states, most of them outside that fit, it misses the free energy's thermal part by 12% on average (about 13-fold in a rate at 280 °C), and by far more with bulky ligands, so it's shifted to match a like calculated state where there is one. For a bulky precursor that is bonded or reacting on an insulator's layer, that shift instead comes from fits of ours to how tightly its structure is held, made on about 4,000 calculated states. With each face left out in turn, they miss those states' thermal part by 5% on average (about threefold in a rate at 250 °C). They're less sure in the most crowded states, and at a top that is no saddle. On a conductor's layer the same fits are used, and are less sure, since they were made on insulators. They're corrected there by half of their mean miss on the clean face, for that precursor or else for others. Every site is taken to cover 0.2 nm², to match the calculated one, to ignore its neighbours and to trap each molecule that strikes it while it's empty. Desorption follows from that by detailed balance. “At once” marks a constant over kT/h, about 10¹³ s⁻¹, where this theory fails and no spread is given. A reaction's rate is how fast an unreacted site is converted for good, if that were its only reaction. A product can fall back until its by-product leaves, or until a further step uses it up, which is assumed to take a second. Only the time that a site spends unreacted is counted, so a rate can exceed that step's. A reaction with no barrier, whose product lies below the bound molecule, is taken straight from the gas, with no wait as that molecule, so its rate is an upper limit. A layer's group that leaves as a molecule counts as lost only once it's in the gas. An H atom that splits off an arriving molecule on a metal is assumed not to return. The rate includes the wait for a molecule, so it can't exceed the collisions, and methods that all reach that limit may still differ on the barrier. Tunnelling, other conformers and a weakly bound molecule's free gliding are left out, so the spread isn't the whole error. These are single steps on an ideal face, and not rates of growth.", "celsius": [150, 250, 350], "pressures_Pa": {"precursor": 10, "inhibitor": 100, "co-reactant": 100}}, "surfaces": {"Mo(110)": {"is": "bare Mo(110)", "work_function_eV": {"r²SCAN+rVV10": 4.74}}, "Si₃N₄": {"is": "amorphous Si₃N₄ with 4.3 NH₂ and 4.3 NH per nm²", "note": "This is one patch of 1.2 nm² of one glass, whose sites differ from each other and from other patches'. Its top has tetrahedra that share an edge, which may be unusually reactive.", "slab's_band_edges_from_the_vacuum_eV": {"r²SCAN+rVV10": {"highest_filled": -4.53, "lowest_empty": -0.76}, "HSE06-D3(BJ)": {"highest_filled": -5.15, "lowest_empty": -0.75}}}}, "precursor_on_the_clean_surfaces": {"Mo(110)": {"cell": "1.12 nm², 64 atoms before the gas, 3×3 k-points and 540 eV", "doubts": ["Some of these results are doubtful; see the notes after them."], "whole_molecule": {"held_by": "9 bonds between its C and the face's Mo, 4 bonds between its Mo and the face's Mo and 5 bonds between its O and the face's Mo", "shortest_distances_Å": {"its C to the face's Mo": 2.02, "its Mo to the face's Mo": 2.69, "its O to the face's Mo": 2.12}, "its_most_stretched_bond": "Mo–C, by 22%", "bader_charge_of_the_bound_molecule_e": -3.18, "binding_energy_eV": {"r²SCAN+rVV10": -5.35, "rev-vdW-DF2": -4.77, "optB88-vdW": -4.51, "spread": "0.84 eV (16%)"}, "vibrations": "calculated", "desorption": {"log10_prefactor_per_second_at_250_C": 20.0, "log10_rate_constant_per_second": {"r²SCAN+rVV10": [-44.3, -32.0, -23.7], "rev-vdW-DF2": [-37.4, -26.4, -19.0], "optB88-vdW": [-34.3, -23.9, -16.9], "spread": [10.0, 8.1, 6.8]}}}, "fastest_reaction_by_r²SCAN+rVV10_at_250_C": {"equation": "Mo(CO)₆ → Mo(CO)₅* + CO*", "doubts": ["Some of these results are doubtful; see the notes after them."], "sort": "scission of its Mo–CO bond", "lengths_at_its_top_Å": {"Mo–C, parting": 2.7}, "bader_charge_of_the_gas's_atoms_at_its_end_e": -3.06, "reaction_energy_eV": {"r²SCAN+rVV10": -5.92, "rev-vdW-DF2": -5.3, "optB88-vdW": -5.03, "spread": "0.89 eV (15%)"}, "vibrations": "calculated", "log10_prefactor_per_second_at_250_C": 12.5, "notes_on_the_results": {"doubts": ["One of its bonds parts where no saddle was located, so its saddle is that of another stage.", "Its reaction energy is that of a lower form of the product, to which no way was calculated."]}}, "notes_on_the_results": {"doubts": ["The bound molecule has a bond far longer than in the gas (Mo–C, by 22%), so it's only loosely called whole."]}}, "Si₃N₄": {"whole_molecule": {"held_by": "1 hydrogen bond between its O and the face's H", "shortest_distances_Å": {"its O to the face's H": 2.25}, "bader_charge_of_the_bound_molecule_e": -0.04, "binding_energy_eV": {"r²SCAN+rVV10": -0.55, "rev-vdW-DF2": -0.41, "optB88-vdW": -0.62, "HSE06-D3(BJ)": -0.67, "ωB97M-V": -0.6, "spread": "0.26 eV (47%)"}, "vibrations": "calculated", "desorption": {"log10_prefactor_per_second_at_250_C": 16.8, "log10_rate_constant_per_second": {"r²SCAN+rVV10": [11.6, 12.6, "at once"], "rev-vdW-DF2": ["at once", "at once", "at once"], "optB88-vdW": [10.7, 11.9, 12.7], "HSE06-D3(BJ)": [10.1, 11.4, 12.3], "ωB97M-V": [10.9, 12.1, 12.8]}}}, "fastest_reaction_by_r²SCAN+rVV10_at_250_C": {"equation": "Mo(CO)₆ → Mo(CO)₅* + CO", "sort": "loss of its CO to the gas", "lengths_at_its_top_Å": {"Mo–C, parting": 2.66, "Mo–N, forming": 2.89}, "reaction_energy_with_the_by_product_in_the_gas_eV": {"r²SCAN+rVV10": -0.04, "rev-vdW-DF2": 0.04, "optB88-vdW": -0.15, "HSE06-D3(BJ)": -0.2, "ωB97M-V": -0.19, "spread": "0.24 eV"}, "desorption_barrier_of_the_by_product_eV": {"r²SCAN+rVV10": 0.32, "rev-vdW-DF2": 0.29, "optB88-vdW": 0.37, "HSE06-D3(BJ)": 0.35, "ωB97M-V": 0.32, "spread": "0.08 eV (25%)"}, "vibrations": "calculated", "log10_prefactor_per_second_at_250_C": 12.6}, "other_reactions": [{"equation": "Mo(CO)₆ → MoC₆O₆(NH₂)*, with what it took from the face in brackets", "doubts": ["Some of these results are doubtful; see the notes after them."], "r²SCAN+rVV10": {"reaction_energy_eV": -0.6}, "notes_on_the_results": {"doubts": ["Its reaction energy is that of a lower form of the product, to which no way was calculated."]}}]}}, "inhibitor_on_the_clean_surfaces": {"Mo(110)": {"cell": "1.12 nm², 64 atoms before the gas, 3×3 k-points and 570 eV", "whole_molecule": {"held_by": "1 bond between its C and the face's Mo and 3 bonds between its O and the face's Mo", "shortest_distances_Å": {"its C to the face's Mo": 2.21, "its O to the face's Mo": 2.15}, "its_most_stretched_bond": "C–O, by 18%", "bader_charge_of_the_bound_molecule_e": -1.16, "binding_energy_eV": {"r²SCAN+rVV10": -2.39, "rev-vdW-DF2": -2.1, "optB88-vdW": -2.17, "spread": "0.29 eV (12%)"}, "vibrations": "calculated", "desorption": {"log10_prefactor_per_second_at_250_C": 18.5, "log10_rate_constant_per_second": {"r²SCAN+rVV10": [-9.4, -4.1, -0.5], "rev-vdW-DF2": [-6.0, -1.3, 1.9], "optB88-vdW": [-6.9, -2.0, 1.3], "spread": [3.4, 2.8, 2.4]}}}, "fastest_reaction_by_r²SCAN+rVV10_at_250_C": {"equation": "CF₃COOH → C₂OF₃* + O* + H*, in which further bonds part too", "doubts": ["Some of these results are doubtful; see the notes after them."], "sort": "scission of its O–H bond", "lengths_at_its_top_Å": {"O–H, parting": 1.26}, "bader_charge_of_the_gas's_atoms_at_its_end_e": -2.99, "vibrations": "calculated", "log10_prefactor_per_second_at_250_C": 13.2, "notes_on_the_results": {"doubts": ["Bonds other than its own changed too, and the energies include that.", "Its reaction energy is that of a lower form of the product, to which no way was calculated."]}}}, "Si₃N₄": {"whole_molecule": {"held_by": "1 hydrogen bond between its H and the face's N and 2 hydrogen bonds between its O and the face's H", "shortest_distances_Å": {"its H to the face's N": 1.73, "its O to the face's H": 2.28}, "its_most_stretched_bond": "O–H, by 6%", "bader_charge_of_the_bound_molecule_e": -0.11, "binding_energy_eV": {"r²SCAN+rVV10": -0.96, "rev-vdW-DF2": -0.85, "optB88-vdW": -0.99, "HSE06-D3(BJ)": -0.92, "ωB97M-V": -0.92, "spread": "0.14 eV (15%)"}, "vibrations": "calculated", "desorption": {"log10_prefactor_per_second_at_250_C": 17.4, "log10_rate_constant_per_second": {"r²SCAN+rVV10": [6.8, 8.8, 10.2], "rev-vdW-DF2": [8.0, 9.8, 11.0], "optB88-vdW": [6.4, 8.6, 10.0], "HSE06-D3(BJ)": [7.2, 9.2, 10.5], "ωB97M-V": [7.2, 9.2, 10.5], "spread": [1.6, 1.2, 1.0]}}}, "fastest_reaction_by_r²SCAN+rVV10_at_250_C": {"equation": "NH₂* + CF₃COOH → O₂CCF₃* + NH₃", "sort": "condensation of its O–H with the face's N–H group", "lengths_at_its_top_Å": {"O–H, parting": 2.55, "H–N, forming": 1.01, "Si–O, forming": 1.73}, "desorption_barrier_of_the_by_product_eV": {"r²SCAN+rVV10": 0.5, "rev-vdW-DF2": 0.47, "optB88-vdW": 0.53, "HSE06-D3(BJ)": 0.51, "ωB97M-V": 0.49, "spread": "0.06 eV (12%)"}, "vibrations": "calculated", "log10_prefactor_per_second_at_250_C": 12.6}, "other_reactions": [{"equation": "CF₃COOH → C₂O₂F₃* + H*", "notes_on_the_results": {"doubts": ["No barrier was found.", "At 250 °C its product mostly falls back."]}}, {"equation": "CF₃COOH → O₂CCF₃* + H*, opening one of the face's Si–N bonds", "notes_on_the_results": {"doubts": ["At 250 °C its product mostly falls back."]}}]}}, "inhibitor_layers": {"Mo(110)": {"form": "a layer of C₂OF₃ and O from CF₃COOH, held by C–Mo and O–Mo bonds (CF₃COOH → C₂OF₃* + O* + ½ H₂)", "doubts": ["Some of these results are doubtful; see the notes after them."], "molecules_in_the_cell": 6, "molecules_per_nm2": 3.9, "height_Å": 3.8, "bonds_to_the_face_of_its_largest_fragment": {"O–Mo": {"for_each_molecule": 2.5, "mean_Å": 2.18}, "C–Mo": {"for_each_molecule": 2.8, "mean_Å": 2.26}}, "share_of_the_face_hidden_from_above": 0.93, "widest_opening_from_above_Å": 1.3, "widest_opening_with_one_missing_Å": 2.9, "energy_of_adding_the_first_eV": {"r²SCAN+rVV10": -4.49, "rev-vdW-DF2": -4.17, "optB88-vdW": -4.26, "spread": "0.32 eV (7%)"}, "loss_by_heat": {"equation": "C₂F₃O* → CF₃* + CO*", "doubts": ["An acid's layer on a metal may also decompose by C–O or C–F scission, which wasn't searched, and so may go far sooner than this.", "Some of these results are doubtful; see the notes after them."], "reaction_energy_eV": {"r²SCAN+rVV10": 1.37, "rev-vdW-DF2": 1.37, "optB88-vdW": 1.33, "spread": "0.04 eV (3%)"}, "vibrations": "calculated and estimated", "log10_rate_of_crossing_its_top_per_molecule_per_second": {"r²SCAN+rVV10": [-9.1, -4.8, -1.9], "rev-vdW-DF2": [-8.1, -4.0, -1.3], "optB88-vdW": [-7.9, -3.9, -1.2], "spread": [1.2, 0.9, 0.7]}, "notes_on_the_results": {"doubts": ["By r²SCAN+rVV10 at 250 °C its product mostly falls back, so its rate of crossing is an upper limit on its decomposing by this path.", "In C₂F₃O* → CF₃* + CO* nothing was followed to the gas. Its products lie where the path ended, which may be far above their lowest places. So the molecule may decompose nearly as fast as it crosses that top."]}}, "notes_on_the_results": {"doubts": ["A lone molecule's first product reacted further as DFT relaxed it, and the layer is of what it became. In a crowded layer that might not happen."]}}, "Si₃N₄": {"form": "a layer of C₂O₂F₃ from CF₃COOH, held by O–Si bonds, in place of some of the face's NH₂ (CF₃COOH + NH₂* → C₂O₂F₃* + NH₃)", "molecules_in_the_cell": 4, "molecules_per_nm2": 3.4, "height_Å": 3.2, "bonds_to_the_face": {"O–Si": {"for_each_molecule": 1.0, "mean_Å": 1.7}}, "hydrogen_bonds": {"the face's N–H to its O": {"for_each_molecule": 0.8, "mean_Å": 2.25}}, "share_of_the_face_hidden_from_above": 0.69, "widest_opening_from_above_Å": 2.9, "widest_opening_with_one_missing_Å": 5.1, "face's_protons_left_in_the_cell": {"N–H": 7}, "energy_of_adding_the_first_eV": {"r²SCAN+rVV10": -0.97, "rev-vdW-DF2": -0.9, "optB88-vdW": -1.02, "HSE06-D3(BJ)": -0.91, "ωB97M-V": -0.99, "spread": "0.12 eV (12%)"}, "loss_by_heat": {"equation": "C₂F₃O₂* + H* → CHF₃ + CO₂*", "doubts": ["Some of these results are doubtful; see the notes after them."], "reaction_energy_with_the_by_product_in_the_gas_eV": {"r²SCAN+rVV10": 0.17, "rev-vdW-DF2": 0.04, "optB88-vdW": 0.15, "HSE06-D3(BJ)": 0.0, "ωB97M-V": 0.18, "spread": "0.18 eV (106%)"}, "vibrations": "calculated", "log10_rate_per_molecule_per_second": {"r²SCAN+rVV10": [-20.6, -14.0, -9.6], "rev-vdW-DF2": [-18.1, -12.0, -7.9], "optB88-vdW": [-18.0, -11.9, -7.8], "HSE06-D3(BJ)": [-22.2, -15.3, -10.7], "ωB97M-V": [-22.7, -15.8, -11.0], "spread": [4.7, 3.9, 3.2]}, "notes_on_the_results": {"doubts": ["The layer is crowded, in that its weakest molecule gains 0.5 eV less than a lone one in r²SCAN+rVV10. Any one molecule's loss can relieve that, so a fast loss may only thin the layer."]}}, "loss_by_H₂": {"equation": "C₂F₃O₂* + H₂ → CF₃COOH + H*", "doubts": ["Some of these results are doubtful; see the notes after them."], "reaction_energy_with_the_by_product_in_the_gas_eV": {"r²SCAN+rVV10": 1.17, "rev-vdW-DF2": 0.99, "optB88-vdW": 1.16, "HSE06-D3(BJ)": 0.94, "ωB97M-V": 1.16, "spread": "0.23 eV (20%)"}, "vibrations": "calculated", "log10_rate_per_molecule_per_second": {"r²SCAN+rVV10": [-19.8, -15.3, -12.3], "rev-vdW-DF2": [-18.8, -14.5, -11.7], "optB88-vdW": [-19.3, -15.0, -12.0], "HSE06-D3(BJ)": [-19.6, -15.2, -12.2], "ωB97M-V": [-22.3, -17.4, -14.1], "spread": [3.5, 2.9, 2.4]}, "notes_on_the_results": {"doubts": ["The layer is crowded, in that its weakest molecule gains 0.5 eV less than a lone one in r²SCAN+rVV10. Any one molecule's loss can relieve that, so a fast loss may only thin the layer."]}}}}, "precursor_on_a_full_layer": {"Mo(110)": {"whole_molecule": {"held_by": "no bond or hydrogen bond, going by distances", "shortest_distances_Å": {"its O to an inhibitor's F": 2.81}, "height_of_its_Mo_above_the_undisturbed_layer's_highest_heavy_atom_Å": 2.0, "bader_charge_of_the_bound_molecule_e": 0.01, "binding_energy_eV": {"r²SCAN+rVV10": -0.65, "rev-vdW-DF2": -0.47, "optB88-vdW": -0.75, "spread": "0.28 eV (43%)"}, "vibrations": "estimated", "desorption": {"log10_prefactor_per_second_at_250_C": 16.4, "log10_rate_constant_per_second": {"r²SCAN+rVV10": [10.0, 11.3, 12.1], "rev-vdW-DF2": [12.1, 13.0, "at once"], "optB88-vdW": [8.8, 10.2, 11.2], "spread": [3.3, 2.8, null]}}}, "other_reactions": [{"equation": "[O]* + Mo(CO)₆ → [O]Mo(CO)₅* + CO, where the inhibitor's group is in square brackets", "r²SCAN+rVV10": {"reaction_energy_with_the_by_product_in_the_gas_eV": 0.75}}]}, "Si₃N₄": {"whole_molecule": {"held_by": "no bond or hydrogen bond, going by distances", "shortest_distances_Å": {"its C to an inhibitor's F": 2.77}, "height_of_its_Mo_above_the_undisturbed_layer's_highest_heavy_atom_Å": 0.0, "bader_charge_of_the_bound_molecule_e": 0.01, "binding_energy_eV": {"r²SCAN+rVV10": -0.69, "rev-vdW-DF2": -0.4, "optB88-vdW": -0.79, "HSE06-D3(BJ)": -0.48, "ωB97M-V": -0.7, "spread": "0.39 eV (57%)"}, "vibrations": "estimated", "desorption": {"log10_prefactor_per_second_at_250_C": 16.4, "log10_rate_constant_per_second": {"r²SCAN+rVV10": [9.5, 10.8, 11.7], "rev-vdW-DF2": ["at once", "at once", "at once"], "optB88-vdW": [8.4, 9.9, 10.9], "HSE06-D3(BJ)": [12.0, "at once"], "ωB97M-V": [9.5, 10.8, 11.7]}}}, "fastest_reaction_by_r²SCAN+rVV10_at_250_C": {"equation": "[C₂F₃O₂]* + Mo(CO)₆ → [C₂F₃O₂]Mo(CO)₅* + CO, where the inhibitor's group is in square brackets", "doubts": ["Its by-product was started where a simple model of dispersion holds it well, so it may bind more strongly elsewhere on the surface."], "sort": "an attack at a lone pair of the inhibitor's O", "lengths_at_its_top_Å": {"Mo–C, parting": 2.85, "Mo–O, forming": 2.7}, "reaction_energy_with_the_by_product_in_the_gas_eV": {"r²SCAN+rVV10": 0.59, "rev-vdW-DF2": 0.76, "optB88-vdW": 0.44, "HSE06-D3(BJ)": 0.71, "ωB97M-V": 0.48, "spread": "0.32 eV (54%)"}, "desorption_barrier_of_the_by_product_eV": {"r²SCAN+rVV10": 0.18, "rev-vdW-DF2": 0.14, "optB88-vdW": 0.23, "HSE06-D3(BJ)": 0.14, "ωB97M-V": 0.18, "spread": "0.09 eV (50%)"}, "vibrations": "calculated and estimated", "log10_prefactor_per_second_at_250_C": 12.6}, "other_reactions": [{"equation": "Mo(CO)₆ → MoC₆O₆(NH₂)*, with what it took from the face in brackets", "r²SCAN+rVV10": {"reaction_energy_eV": -0.28}}]}}, "precursor_on_a_layer_with_one_molecule_missing": {"Mo(110)": {"not_searched": ["The products of scission of its Mo–CO bond didn't keep their bonds as DFT relaxed them."], "whole_molecule": {"held_by": "no bond or hydrogen bond, going by distances", "shortest_distances_Å": {"its O to the face's Mo": 2.78}, "height_of_its_Mo_above_the_undisturbed_layer's_highest_heavy_atom_Å": 1.2, "bader_charge_of_the_bound_molecule_e": 0.01, "binding_energy_eV": {"r²SCAN+rVV10": -0.84, "rev-vdW-DF2": -0.58, "optB88-vdW": -0.88, "spread": "0.30 eV (36%)"}, "vibrations": "estimated", "desorption": {"log10_prefactor_per_second_at_250_C": 16.4, "log10_rate_constant_per_second": {"r²SCAN+rVV10": [7.8, 9.5, 10.6], "rev-vdW-DF2": [10.8, 11.9, 12.6], "optB88-vdW": [7.2, 9.0, 10.2], "spread": [3.6, 2.9, 2.4]}}}, "fastest_reaction_by_r²SCAN+rVV10_at_250_C": {"equation": "[O]* + Mo(CO)₆ → [O]Mo(CO)₅* + CO, where the inhibitor's group is in square brackets", "sort": "an attack at a lone pair of the inhibitor's O", "reaction_energy_with_the_by_product_in_the_gas_eV": {"r²SCAN+rVV10": 0.46, "rev-vdW-DF2": 0.8, "optB88-vdW": 0.68, "spread": "0.34 eV (74%)"}, "desorption_barrier_of_the_by_product_eV": {"r²SCAN+rVV10": 0.64, "rev-vdW-DF2": 0.53, "optB88-vdW": 0.6, "spread": "0.11 eV (17%)"}, "vibrations": "estimated", "notes_on_the_results": {"doubts": ["Its energy rises all the way to its products, with no transition state."]}}}, "Si₃N₄": {"whole_molecule": {"held_by": "no bond or hydrogen bond, going by distances", "shortest_distances_Å": {"its O to the face's Si": 3.27}, "height_of_its_Mo_above_the_undisturbed_layer's_highest_heavy_atom_Å": -0.2, "bader_charge_of_the_bound_molecule_e": 0.0, "binding_energy_eV": {"r²SCAN+rVV10": -0.69, "rev-vdW-DF2": -0.53, "optB88-vdW": -0.84, "HSE06-D3(BJ)": -0.66, "ωB97M-V": -0.72, "spread": "0.31 eV (45%)"}, "vibrations": "estimated", "desorption": {"log10_prefactor_per_second_at_250_C": 16.4, "log10_rate_constant_per_second": {"r²SCAN+rVV10": [9.5, 10.9, 11.7], "rev-vdW-DF2": [11.5, 12.4, 13.1], "optB88-vdW": [7.7, 9.4, 10.5], "HSE06-D3(BJ)": [9.8, 11.1, 12.0], "ωB97M-V": [9.2, 10.6, 11.5], "spread": [3.8, 3.0, 2.6]}}}, "fastest_reaction_by_r²SCAN+rVV10_at_250_C": {"equation": "[C₂F₃O₂]* + Mo(CO)₆ → [C₂F₃O₂]Mo(CO)₅* + CO, where the inhibitor's group is in square brackets", "sort": "an attack at a lone pair of the inhibitor's O", "lengths_at_its_top_Å": {"Mo–C, parting": 3.0, "Mo–O, forming": 2.73}, "reaction_energy_with_the_by_product_in_the_gas_eV": {"r²SCAN+rVV10": 0.55, "rev-vdW-DF2": 0.7, "optB88-vdW": 0.42, "HSE06-D3(BJ)": 0.59, "ωB97M-V": 0.44, "spread": "0.28 eV (51%)"}, "desorption_barrier_of_the_by_product_eV": {"r²SCAN+rVV10": 0.24, "rev-vdW-DF2": 0.19, "optB88-vdW": 0.31, "HSE06-D3(BJ)": 0.21, "ωB97M-V": 0.25, "spread": "0.12 eV (50%)"}, "vibrations": "calculated and estimated"}, "other_reactions": [{"equation": "Mo(CO)₆ → Mo(CO)₅* + CO", "r²SCAN+rVV10": {"reaction_energy_with_the_by_product_in_the_gas_eV": 0.23}}, {"equation": "Mo(CO)₆ → MoC₆O₆(NH₂)*, with what it took from the face in brackets", "r²SCAN+rVV10": {"reaction_energy_eV": -0.37}}]}}, "comparison": {"about": "These are calculated steps on ideal slabs, and no forecast of whether or where a film grows, even where the methods agree. A rule that we built on such steps called 22 of 50 published cases of selective deposition rightly (44%), where always saying “no selectivity” gets 25. What follows comes from the same states as the rates above. The precursor's uptake is how often an empty site gains it for at least a second. Where the bound molecule stays that long, every collision is assumed to count, less any that a calculated saddle before that state turns back. Otherwise it's the collisions times the chance of its likeliest reaction that leaves its central atom there. It has a range where a product can fall back or carry that atom off, or where the whole molecule, if it ignored its neighbours, would fill most sites but leaves within a second, as the further step that uses that state up takes a second or no time. Where r²SCAN+rVV10 has a by-product leave within that second, its calculated exit is the further step, and gives no range. By our own criterion the inhibitor stays where a lone molecule takes the layer's form within 100 s at 100 Pa, and then can't return to the gas within a second. A form that loses an H to a metal, or an acidic one to a bare metallic nitride's N or a metal's adsorbed O (whose hop to the metal is assumed), stays instead unless it's over 0.2 eV uphill in free energy, with that H adsorbed or gone as H₂ at 0.1 Pa, and always where we lack the H's energy. The layer is then taken to be complete, unless heat removes one of its molecules, or takes one over the top of a scission on a metal (other than a β hydrogen's), within a second, which may only thin it, and the precursor then has no rate. Nor has it where a form that wouldn't last crosses such a top, or loses one of two fragments other than H, sooner than it returns to the gas. Otherwise, where no form stays the surface is taken to be clean, though a few molecules may still break there, and where only another form does, whose layer wasn't calculated, the precursor has no rate. A layer is full by our own cut-off on what a further molecule gains, and a missing molecule's site is as it was before the inhibitor came. Further bonds, cross-links and reactions of a molecule's leftover ligands are left out, and only a few sorts of loss were searched. A form that has given off a by-product is assumed not to return, though on a hydroxylated oxide it might, by taking a neighbouring OH's proton.", "the_inhibitor's_fate": {"Mo(110)": {"note": "These leave out a possible way of decomposing, which wasn't searched.", "r²SCAN+rVV10": ["stays as fragments", "stays as fragments", "stays as fragments"], "rev-vdW-DF2": ["stays as fragments", "stays as fragments", "stays as fragments"], "optB88-vdW": ["stays as fragments", "stays as fragments", "stays as fragments"]}, "Si₃N₄": {"r²SCAN+rVV10": ["stays", "stays", "stays"], "rev-vdW-DF2": ["stays", "stays", "stays"], "optB88-vdW": ["stays", "stays", "stays"], "HSE06-D3(BJ)": ["stays", "stays", "stays"], "ωB97M-V": ["stays", "stays", "stays"]}}, "log10_of_the_precursor's_uptake_on_Mo(110)_over_that_on_Si₃N₄": {"without the inhibitor": {"r²SCAN+rVV10": [11.8, 10.3, 9.3], "rev-vdW-DF2": [13.2, 11.5, 10.3], "optB88-vdW": [10.4, 9.2, 8.4], "spread": [2.8, 2.3, 1.9]}}, "at_250_C": {"the inhibitor": "By r²SCAN+rVV10, on Mo(110) the inhibitor stays as fragments, and on Si₃N₄ it stays. On Mo(110) the layer is of what a lone molecule went on to become (CF₃COOH → C₂OF₃* + O* + ½ H₂) after scission of its O–H bond, which might not happen in a crowd. On Mo(110) one more molecule would still lower the free energy, by about 0.7 eV, so a real layer may be denser, and may block better. On Mo(110) the layer may decompose far sooner than calculated, by a scission that wasn't searched. On Mo(110) no rate is given for the layer's loss by H₂. On Si₃N₄ one more molecule would still lower the free energy, by about 0.4 eV, so a real layer may be denser, and may block better. The film's own surface is like Mo(110), so in this model further doses of the inhibitor would fare on the film as they do there.", "without the inhibitor": "By r²SCAN+rVV10, on Mo(110) the precursor binds by 5.4 eV and stays, and is assumed to be taken up at every collision, which is an upper limit, as any barrier on its way in is left out. On Mo(110) its bound state already has a bond far longer than in the gas, and so is partly reacted. On Si₃N₄ the precursor is taken up by reacting (Mo(CO)₆ → Mo(CO)₅* + CO), at about 10^-6 s⁻¹. Its calculated uptake is at least tenfold faster on Mo(110) by all 3 methods."}}, "run_times": {"about": "Measured hours of all the calculations that this pair draws on, most of which other records share. A card is a GPU.", "programs": ["dft", "dft", "PET-MAD-S 1.6.0", "dft-python", "simple-dftd3 1.7"], "r²SCAN+rVV10": {"core_hours": 1566.69}, "rev-vdW-DF2": {"core_hours": 280.7}, "optB88-vdW": {"core_hours": 254.39}, "HSE06-D3(BJ)": {"core_hours": 41.98, "card_hours": 0.18}, "ωB97M-V": {"core_hours": 167.98, "card_hours": 0.33}, "searches, and other runs": {"core_hours": 633.35, "card_hours": 0.32}}}